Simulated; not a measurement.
{"formula": "SrBiS2F", "space_group": "P4/nmm", "property": "band gap under pressure", "method": {"name": "r²SCAN+rVV10, from cells of slightly less and more volume with the shape and atoms relaxed, at 0 K", "program": "dft", "known_error": "In our tests of r²SCAN on nine mostly stiff crystals without moments, the gap's dE/d ln V was on average 1.0 eV from the measured one and its dE/dP 7 meV per GPa, though a soft crystal's error per GPa can be many times that."}, "notes": ["Its molecules, chains or layers are only weakly bound to one another, so the modulus, and any slope per GPa, is rough.", "The remaining notes are on the crystal's structure and ground state.", "The ground state's two gaps alone don't show whether spin–orbit coupling has inverted the bands.", "Without spin–orbit coupling, the gap in r²SCAN+rVV10 of a compound of Pb, Bi or Po can be far wider than the real one, as it is in PbTe and Bi₂Te₃.", "With spin–orbit coupling a gap in r²SCAN+rVV10 is usually too narrow, unless the bands are inverted, so it needn't be nearer the real one than the gap without."], "caution": "Some of these results are doubtful; see the notes after them.", "structure": {"origin_choice": 2, "cell": {"a": 4.03, "c": 13.905}, "sites": [["Sr", "2c", 0.25, 0.25, 0.1031], ["Bi", "2c", 0.25, 0.25, 0.6315], ["S", "2c", 0.25, 0.25, 0.3891], ["S", "2c", 0.25, 0.25, 0.81], ["F", "2a", 0.75, 0.25, 0]], "relaxed_in": "r²SCAN+rVV10", "starting_structure": "a measured one from the Crystallography Open Database"}, "values": {"gap_slope_with_pressure_meV_per_GPa": -26.4, "gap_slope_with_log_volume_eV": 1.52, "least_direct_gap_slope_with_log_volume_eV": 1.51, "hydrostatic_bulk_modulus_GPa": 57.6}, "ground_state": {"method": "r²SCAN+rVV10", "program": "dft", "energy_above_hull_meV_per_atom": 0, "band_gap_eV": 1.0, "band_gap_with_spin_orbit_eV": 0.49, "magnetic_order": "none"}, "notes_on_the_results": {"notes": ["With 2% less and more volume (steps of 0.02 in ln V), and the shape and atoms relaxed, the pressure changes by +1.21 and −1.10 GPa, which is a bulk modulus of 57.6 GPa. Each 1% of volume changes a by 0.23% and c by 0.55%.", "The r²SCAN+rVV10 gap changes by −31 meV when squeezed and by +30 meV when stretched, so dE/d ln V is 1.52 eV and dE/dP is −26.4 meV per GPa.", "The gap stays direct, so the least direct gap has nearly the same slope.", "Its elastic constants didn't settle whether the structure is mechanically stable, and these results are for it with its symmetry kept.", "Spin–orbit coupling more than halves the gap in r²SCAN+rVV10, so these values, which leave it out, may be far off."]}, "run_times": {"this_property": ["r²SCAN+rVV10 relaxation in a fixed cell, 5 runs (10 atoms, 243 k-points): from 7 s (1 step) to 12 s (5 steps) on 16 vCPUs (AMD EPYC), summing to 51 s.", "r²SCAN+rVV10 single point with band energies, 3 runs (10 atoms): from 10 s (50 k-points, bands at 34 k-points) to 15 s (36 k-points, bands at 34 k-points) on 4 vCPUs, summing to 36 s.", "Together these used 16 vCPU-minutes."]}}